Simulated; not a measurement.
{"formula": "Ce2Rh6P", "space_group": "Fm-3m", "property": "Bader charges", "method": {"name": "r²SCAN, with Bader's analysis of the density", "program": "our DFT code", "known_error": "In our tests on over 100 crystals, our DFT code's and VASP's mean charges of an element differed by 0.01 e in the median, and by about 0.3 e at most, in perchlorates, where our DFT code's match a calculation with all the electrons."}, "notes": ["A Bader charge is not an oxidation state: in a salt it's usually smaller, and in an alloy it also counts how the atoms share the space.", "Our own script averages the atoms' charges, and gives any maximum of the density on a bond between two like atoms of a non-metal or metalloid to those atoms.", "Electrons between the atoms, as in an electride, count as an atom's unless the density has a maximum there.", "The remaining notes are on the crystal's structure and ground state.", "r²SCAN leaves the 4f electron of trivalent Ce at the Fermi level, which can make an insulator a metal. A partly filled 4f shell has several states in r²SCAN, and a calculation can end in one that is up to 0.1 eV per atom above the lowest."], "values": {"mean_charges_e": {"Ce": 1.51, "Rh": -0.52, "P": 0.07}, "mean_basin_volumes_Å3": {"Ce": 17.3, "Rh": 17.2, "P": 11.0}}, "structure": {"cell": {"a": 8.408}, "sites": [["Ce", "8c", 0.25, 0.25, 0.25], ["Rh", "24e", 0.2655, 0, 0], ["P", "4a", 0, 0, 0]], "relaxed_in": "r²SCAN", "starting_structure": "a calculated one from the Alexandria database"}, "ground_state": {"method": "r²SCAN", "program": "our DFT code", "energy_above_hull_meV_per_atom": 0, "magnetic_order": "none"}, "run_times": {"this_property": ["Our DFT code, r²SCAN single point with Bader charges (9 atoms, 9×9×9 k-mesh): 81 s on 4 vCPUs (Intel Xeon)."]}}